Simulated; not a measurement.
{"formula": "La4SeS5", "space_group": "Immm", "property": "electric field gradients and quadrupole couplings", "method": {"name": "r²SCAN+rVV10", "program": "dft", "known_error": "In our tests on 74 crystals, 83 quadrupole couplings of various elements lay typically 10% from the measured ones, and within 25% four times in five, though small ones can be far off."}, "notes": ["The gradients are for atoms at rest. Vzz is the tensor's principal value of largest size. A coupling is the size of eQVzz/h, for the isotope's tabulated quadrupole moment Q (Stone, IAEA, INDC(NDS)-0833, 2021). A site's number counts its element's sites in the structure's order.", "The remaining notes are on the crystal's structure and ground state.", "The gap in r²SCAN+rVV10 is typically 20 to 30% too narrow, by our tests."], "structure": {"cell": {"a": 4.342, "b": 7.987, "c": 16.594}, "sites": [["La", "4g", 0, 0.2378, 0], ["La", "4i", 0, 0, 0.2885], ["Se", "2c", 0.5, 0.5, 0], ["S", "2b", 0, 0.5, 0.5], ["S", "8l", 0, 0.2698, 0.1679]], "relaxed_in": "r²SCAN+rVV10", "starting_structure": "a calculated one from the Alexandria database"}, "values": {"sites": {"La1": {"Vzz_1e21_V_per_m2": -10.6, "asymmetry": 0.76, "Vzz_axis": "along c (towards a neighbouring S)", "isotope": "139La", "quadrupole_coupling_size_MHz": 52.9, "highest_NQR_line_MHz": 10.6}, "La2": {"Vzz_1e21_V_per_m2": 11.9, "asymmetry": 0.74, "Vzz_axis": "along c", "isotope": "139La", "quadrupole_coupling_size_MHz": 59.1, "highest_NQR_line_MHz": 11.9}, "Se": {"Vzz_1e21_V_per_m2": -3.35, "asymmetry": 0.64}, "S1": {"Vzz_1e21_V_per_m2": 1.87, "asymmetry": 0.74, "isotope": "33S", "quadrupole_coupling_size_MHz": 3.13, "highest_NQR_line_MHz": 1.7}, "S2": {"Vzz_1e21_V_per_m2": -1.34, "asymmetry": 0.66, "isotope": "33S", "quadrupole_coupling_size_MHz": 2.25, "highest_NQR_line_MHz": 1.2}}}, "ground_state": {"method": "r²SCAN+rVV10", "program": "dft", "energy_above_hull_meV_per_atom": 107, "magnetic_order": "none"}, "run_times": {"this_property": ["r²SCAN+rVV10 single point with electric field gradients (10 atoms, 135 k-points): 24 s on 4 vCPUs (AMD EPYC)."]}}